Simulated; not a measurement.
{"formula": "Ta2C", "space_group": "P-3m1", "property": "Raman spectrum", "method": {"name": "harmonic modes at Γ, from force constants by perturbation theory in r²SCAN", "program": "The DFT code, with our own scripts for the modes and their symmetries", "known_error": "In our tests on 8 metals, half of 23 measured Raman lines were met within 2.1%, but three were 13 to 15% off."}, "notes": ["The lines' areas aren't calculated.", "The k-points can move a metal's low modes far: in our tests a denser mesh raised one by half in one metal, and made a large imaginary one real in another.", "The values leave out spin–orbit coupling."], "caution": "Some of these results are doubtful; see the notes after them.", "structure": {"cell": {"a": 3.11, "c": 4.943}, "sites": [["Ta", "2d", "1/3", "2/3", 0.2534], ["C", "1a", 0, 0, 0]], "relaxed_in": "r²SCAN", "starting_structure": "a measured one from the Crystallography Open Database"}, "values": {"lines_allowed_by_symmetry": 2, "strongest_line_cm-1": null, "strongest_line_percent_of_area": null, "strongest_line_efficiency_1e-9_per_cm_per_sr": null, "total_efficiency_1e-9_per_cm_per_sr": null, "lines": [{"frequency_cm-1": 123, "symmetry": "Eg", "kinetic_energy_and_motion": "Ta 100%"}, {"frequency_cm-1": 217, "symmetry": "A1g", "kinetic_energy_and_motion": "Ta 100%"}], "optical_modes_by_where_symmetry_allows_them": {"Raman": "A1g + Eg", "infrared": "A2u + Eu"}}, "ground_state": {"method": "r²SCAN", "program": "dft", "energy_above_hull_meV_per_atom": 0, "magnetic_order": "none"}, "notes_on_the_results": {"notes": ["In r²SCAN the crystal has no gap, so any laser would be in resonance.", "A separate calculation of its harmonic spectrum, by frozen waves, found no imaginary mode at its own wavevectors.", "The remaining notes are on the crystal's structure and ground state.", "Learned potentials relaxed some other structures of this formula and put them higher, and DFT didn't calculate them, so one may still be lower."]}, "run_times": {"this_property": ["r²SCAN DFPT Γ-point phonons with their ground state (3 atoms, 5,616 k-points): 82 s on 16 vCPUs (Intel Xeon)."]}}